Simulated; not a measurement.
{"formula": "Ba2AlTiTe5", "space_group": "Cmc2_1", "property": "relaxed structure and formation energy", "method": {"name": "r²SCAN+rVV10", "program": "dft"}, "notes": ["The values with spin–orbit coupling rest on a further run, with no atom moved and the spins started along c. All the others leave it out.", "The hull is built from a list of measured and predicted phases of these elements, in the same method. Most of those were relaxed by a learned potential and then loosely by DFT, which in a few left the potential's cell as it was.", "In our tests the cohesive energies of 22 transition metals missed by 0.4 eV per atom on average, and a compound carries its elements' errors in proportion.", "A label such as Ba1 counts that element's sites, in the structure's order.", "The formation energy is relative to bcc Ba, fcc Al, ω-Ti (lower in r²SCAN+rVV10 than its usual form) and trigonal Te.", "Our list of phases has no other structure of this formula, so none was compared.", "Without a U, the gap in r²SCAN+rVV10 of a compound with moments on an open d shell can be several times too narrow.", "r²SCAN+rVV10 can choose the wrong magnetic order, or give one to a crystal that really has none."], "caution": "Some of these results are doubtful; see the notes after them.", "structure": {"cell": {"a": 4.408, "b": 19.796, "c": 13.879}, "sites": [["Ba", "4a", 0, 0.1234, 0], ["Ba", "4a", 0, 0.1317, 0.3783], ["Al", "4a", 0, 0.4353, 0.2586], ["Ti", "4a", 0, 0.209, 0.6674], ["Te", "4a", 0, 0.0531, 0.6499], ["Te", "4a", 0, 0.2952, 0.0389], ["Te", "4a", 0, 0.3073, 0.3113], ["Te", "4a", 0, 0.3462, 0.6866], ["Te", "4a", 0, 0.5005, 0.4182]], "relaxed_in": "r²SCAN+rVV10", "before_relaxation": {"source": "a calculated one from the Alexandria database", "space_group": "Cmc2_1", "cell": {"a": 4.435, "b": 20.268, "c": 13.964}, "sites": [["Ba", "4a", 0, 0.1263, 0], ["Ba", "4a", 0, 0.1287, 0.3809], ["Al", "4a", 0, 0.4312, 0.2588], ["Ti", "4a", 0, 0.2103, 0.6672], ["Te", "4a", 0, 0.0586, 0.6496], ["Te", "4a", 0, 0.2957, 0.0403], ["Te", "4a", 0, 0.305, 0.3103], ["Te", "4a", 0, 0.3449, 0.6883], ["Te", "4a", 0, 0.4971, 0.418]]}}, "values": {"formation_energy_eV_per_atom": -1.324, "energy_above_hull_meV_per_atom": 35, "cohesive_energy_eV_per_atom": 4.17, "band_gap_eV": 0.73, "gap_is_direct": false, "least_direct_gap_eV": 0.76, "density_g_per_cm3": 5.42, "volume_Å3_per_atom": 33.64, "magnetic_order": "ferromagnetic", "kind_of_order_is_decided_in_this_method": false, "net_moment_μB_per_formula_unit": 1.0, "formation_energy_with_spin_orbit_eV_per_atom": -1.315, "band_gap_with_spin_orbit_eV": 0.72, "dimensions_of_bonding": 3, "is_polar": true, "nearest_neighbours_Å": {"Al–Te": 2.56, "Ti–Te": 2.73, "Ba–Te": 3.44}, "neighbours": {"Ba1": "8 Te at 3.44 to 4.07 Å", "Ba2": "8 Te (7 at 3.45 to 3.60 and 1 at 4.08 Å) [1 more Te at 4.84 Å]", "Al": "4 Te (1 at 2.56, 1 at 2.64 and 2 at 2.68 Å) [AlTe₄ tetrahedron, angles 104 to 116°]", "Ti": "6 Te at 2.73 to 3.10 Å [TiTe₆ octahedron, uneven bonds, angles 81 to 102°]", "Te1": "2 Al at 2.68 Å (111° apart), 1 Ti at 3.10 Å and 2 Ba at 4.07 and 4.08 Å", "Te2": "2 Ti at 2.84 Å (102° apart) and 3 Ba (1 at 3.44 and 2 at 3.45 Å)", "Te3": "1 Al at 2.64 Å, 2 Ti at 2.99 Å and 3 Ba (1 at 3.60 and 2 at 3.69 Å)", "Te4": "1 Ti at 2.73 Å and 4 Ba (2 at 3.45 and 2 at 3.48 Å)", "Te5": "1 Al at 2.56 Å and 4 Ba (2 at 3.45 and 2 at 3.49 Å)"}, "shortest_distances_of_other_pairs_Å": {"Al–Ti": 3.82}, "lowest_mixture_of_other_formulas": [{"formula": "BaAl2Te4", "space_group": "P4/nbm", "share_of_atoms": 0.389, "formation_energy_eV_per_atom": -1.061, "structure_is_from": "the Materials Project"}, {"formula": "BaTe", "space_group": "Fm-3m", "share_of_atoms": 0.333, "formation_energy_eV_per_atom": -2.114, "structure_is_from": "the Materials Project"}, {"formula": "Ti5Te8", "space_group": "C2/m", "share_of_atoms": 0.181, "formation_energy_eV_per_atom": -0.867, "structure_is_from": "the Materials Project"}, {"formula": "Ti3Te4", "space_group": "C2/m", "share_of_atoms": 0.097, "formation_energy_eV_per_atom": -0.875, "structure_is_from": "the Materials Project"}], "energy_above_that_mixture_meV_per_atom": 35}, "notes_on_the_results": {"notes": ["DFT reaches this structure both by itself and after a learned potential has taken the relaxation's first steps. No distortion of lower symmetry was looked for, except any that an order of spins or orbitals brings, so the crystal may be unstable against one.", "Another state ties with parallel spins, which are shown by convention.", "Through its 8 Te, Ba1 shares faces with 3 Ba, edges with 3 Ba, 2 Al and 3 Ti, and corners with 4 Ba, 2 Al and 3 Ti. Through its 8 Te, Ba2 shares faces with 3 Ba and 1 Ti, edges with 3 Ba and 2 Ti, and corners with 4 Ba, 5 Al and 2 Ti. Through its 4 Te, Al shares edges with 2 Ba and 2 Ti, and corners with 7 Ba and 2 Al (Al–Te–Al 111°). Through its 6 Te, Ti shares a face with 1 Ba, edges with 5 Ba, 2 Al and 2 Ti, and corners with 5 Ba.", "The magnetic order is undecided, since the lowest states are too close to rank with confidence.", "The band gap is indirect, from a point near k = (0.25, 0, 0) to a point near k = (0.35, 1, 0). Both edges of the gap belong to the majority spin. The least direct gap within one spin lies at a point near k = (0.25, 0, 0). Here k is in the reciprocal axes of the conventional cell."], "on_the_method": {"known_error": "On compounds with a large volume per atom in our tests, it missed measured formation enthalpies by 0.06 eV per atom and volumes by 1.7% on average. Its competing phases and elements may have used any of our builds. Put on one zero, their energies agreed within 0.13 meV per atom in nine of ten, but about one magnetic run in fifty ended in another state."}}, "run_times": {"relaxation_and_ground_state": ["The learned potential PET-MAD, first guess at the structure, which DFT may not use (18 atoms): 12 s on 4 vCPUs (AMD EPYC).", "r²SCAN+rVV10 single point, 3 runs (18 atoms): from 26 s (40 k-points, light settings) to 61 s (20 k-points, spin-polarised) on 4 vCPUs (AMD EPYC), summing to 2.4 min.", "r²SCAN+rVV10 single point, 13 runs (spin-polarised): from 17 s (18 atoms, 40 k-points, light settings) to 4.1 min (72 atoms, 32 k-points, light settings) on 16 vCPUs (AMD EPYC), summing to 11 min.", "r²SCAN+rVV10 relaxation, 2 runs (18 atoms, spin-polarised): 43 s (20 k-points, 6 steps) and 86 s (40 k-points, 8 steps) on 16 vCPUs (AMD EPYC).", "r²SCAN+rVV10 single point with band energies, 3 runs (18 atoms, spin-polarised): from 16 s (20 k-points, bands at 17 k-points) to 92 s (80 k-points, bands at 68 k-points) on 16 vCPUs (AMD EPYC), summing to 2.8 min.", "r²SCAN+rVV10+SOC single point with band energies (18 atoms, 20 k-points, bands at 17 k-points): 60 s on 16 vCPUs (AMD EPYC).", "Together these used 4.8 vCPU-hours."]}}